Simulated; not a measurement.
{"formula": "SrCaTiO4", "space_group": "I4mm", "property": "electric field gradients and quadrupole couplings", "method": {"name": "r²SCAN", "program": "dft", "known_error": "In our tests on 74 crystals, 83 quadrupole couplings of various elements lay typically 10% from the measured ones, and within 25% four times in five, though small ones can be far off."}, "notes": ["The gradients are for atoms at rest. Vzz is the tensor's principal value of largest size. A coupling is the size of eQVzz/h, for the isotope's tabulated quadrupole moment Q (Stone, IAEA, INDC(NDS)-0833, 2021). A site's number counts its element's sites in the structure's order.", "The remaining notes are on the crystal's structure and ground state.", "The gap in r²SCAN is typically 20 to 30% too narrow, by our tests."], "values": {"sites": {"Sr": {"Vzz_1e21_V_per_m2": -5.24, "asymmetry": 0.0, "isotope": "87Sr", "quadrupole_coupling_size_MHz": 38.6, "highest_NQR_line_MHz": 6.44}, "Ca": {"Vzz_1e21_V_per_m2": -2.86, "asymmetry": 0.0, "isotope": "43Ca", "quadrupole_coupling_size_MHz": 2.83, "highest_NQR_line_MHz": 0.606}, "Ti": {"Vzz_1e21_V_per_m2": 0.41, "asymmetry": 0.0, "Vzz_axis": "along c (towards a neighbouring O)", "isotope": "49Ti", "quadrupole_coupling_size_MHz": 2.45, "highest_NQR_line_MHz": 0.525}, "O1": {"Vzz_1e21_V_per_m2": 0.23, "asymmetry": 0.0, "isotope": "17O", "quadrupole_coupling_size_MHz": 0.142, "highest_NQR_line_MHz": 0.042}, "O2": {"Vzz_1e21_V_per_m2": -1.68, "asymmetry": 0.0, "isotope": "17O", "quadrupole_coupling_size_MHz": 1.04, "highest_NQR_line_MHz": 0.313}, "O3": {"Vzz_1e21_V_per_m2": -0.98, "asymmetry": 0.73, "isotope": "17O", "quadrupole_coupling_size_MHz": 0.609, "highest_NQR_line_MHz": 0.168}}}, "structure": {"cell": {"a": 3.854, "c": 12.252}, "sites": [["Sr", "2a", 0, 0, 0], ["Ca", "2a", 0, 0, 0.2915], ["Ti", "2a", 0, 0, 0.649], ["O", "2a", 0, 0, 0.4819], ["O", "2a", 0, 0, 0.806], ["O", "4b", 0, 0.5, 0.1496]], "relaxed_in": "r²SCAN", "starting_structure": "a calculated one from the Alexandria database"}, "ground_state": {"method": "r²SCAN", "program": "dft", "energy_above_hull_meV_per_atom": 53, "magnetic_order": "none"}, "run_times": {"this_property": ["r²SCAN single point with electric field gradients (7 atoms, 400 k-points): 10 s on 4 vCPUs (AMD EPYC)."]}}